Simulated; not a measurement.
{"material": "amorphous SiO₂/largely crystalline HfO₂ with an oxide layer of 75% Ba and 25% Y", "family": "dipole layers between amorphous silica and largely crystalline hafnia", "design": {"dopant": "Ba", "codopant": "Y", "share": 25}, "added_cations_1e14_per_cm2": {"Ba": 5.44, "Y": 1.81}, "method": "Learned potentials made this structure. NEP89 quenched the two films, and PET-MAD relaxed them, and then, with every mass set to 25 u, melted the middle of the stack at 5000 K, held it at 3200 K for 4.5 ps, cooled it to 1400 K in 9 ps and then to 100 K, and relaxed it. r²SCAN at 500 eV (PAW, Γ point, dipole correction) then relaxed it for up to 12 steps, towards 0.12 eV/Å. Atoms tagged 0 stayed where the potentials put them, and those tagged 2 moved as one body. The undoped stacks' and crystalline oxides' values were calculated beforehand in the DFT code, with the same PAW files. A threshold shift is the vacuum step of a blank, which is the same stack with a layer of HfO₂, less this stack's.", "check_against_measurements": "This method missed its check: for six elements, differences between mean shifts were 0.32 V off, where 0.25 was allowed and predicting no change gives 0.44. That supports a large change's direction, and not its size. The other quantities are unchecked. No measured shift was compared for Ba. Measured with Y alone, in other stacks: −0.14 V for 0.1 nm of its oxide, and −0.22 V for 0.7 nm (Zheng et al., IEEE Transactions on Electron Devices, 2022).", "limits": "There is no silicon channel, gate metal or fixed charge, and the layer was put at the interface by hand. The potentials have no explicit long-range electrostatics. PET-MAD's energies favour large dipoles more than r²SCAN's do, so it probably exaggerates differences between layers. The slab's free faces can set its gap. The melt's height is fixed by an assumed volume for each oxide, which the added thickness mostly repeats.", "note": "This is one small glass. Its step scatters from glass to glass by 0.6 to 1.2 V, depending on the layer, so only the mean of many is a prediction. A state's shares are as the DFT code divides it among the atoms, and another division would give other shares.", "zero_of_the_shifts": "The blank only adds HfO₂ to HfO₂, which should shift nothing, yet its vacuum step lies 0.26 ± 0.05 V from that of the stack with no layer, for an unknown cause. So the zero of these shifts is unsure by about that much, and those from the blank were mostly more negative than the measured ones.", "threshold_shift_of_all_cells_V": {"mean": -1.22, "standard_error": 0.086, "cells": 128, "mean_from_the_stack_with_no_layer": -0.955}, "r2SCAN": {"vacuum_step_hafnia_less_silica_eV": -1.489, "slab_gap_eV": 3.149, "highest_filled_state_shares": {"O": 0.95, "Si": 0.04, "Hf": 0.0, "Ba": 0.01, "Y": 0.0}, "lowest_empty_state_shares": {"O": 0.39, "Si": 0.0, "Hf": 0.61, "Ba": 0.0, "Y": 0.0}, "threshold_shift_V": 0.319, "largest_force_left_eV_per_angstrom": 0.774, "dopants": {"Ba": {"effective_coordination_number": 5.5, "oxygen_bond_angstrom": 2.723, "share_of_its_oxygens_on_Si": 0.67, "share_of_its_oxygens_on_Hf": 0.48}, "Y": {"effective_coordination_number": 5.23, "oxygen_bond_angstrom": 2.287, "share_of_its_oxygens_on_Si": 0.9, "share_of_its_oxygens_on_Hf": 0.1}}, "Si_O_Si_bridges": 40, "oxygens_on_one_Si": 16, "O_O_bonds": 0}, "structure_from_the_learned_potentials": {"cell_angstrom": [10.5, 10.5, 29.0], "elements": "O O O O O Si Si O O O O O O O Si O O Si O O O Si Si Si Si O O Si O O O Si O Si O O O O O O O Si O O O Si O Si O O Si Si O O Si O Si O O Si Si O O O Si O Si O O Si O Si Hf Hf Hf Hf Hf O O O O Hf O O Hf O Hf Hf Hf O O O O Hf O Hf O O O O O O O O O O O O O O O Hf Hf O Hf O Hf O O O Hf O Hf O O O O Hf O Hf O Hf Hf Hf O O O O O O O O O Hf O Ba O O O Ba O Y O Ba O O Y O Ba Ba Ba", "tags": "11101111001111100001111010001011000001101101100001000001001011000110000121212121212221212211122211122221221121121221221211112211111121221221221111111111111111111", "positions_angstrom": [[0.907, 4.139, 18.855], [3.283, 5.999, 12.019], [2.235, 4.776, 9.775], [6.349, 4.383, 5.489], [6.907, 9.022, 9.008], [3.708, 5.34, 16.983], [3.104, 2.032, 10.925], [4.436, 8.962, 12.268], [3.03, 7.819, 5.841], [0.044, 4.913, 8.219], [2.585, 9.792, 10.333], [2.512, 6.148, 17.808], [6.065, 2.762, 9.845], [6.082, 5.346, 14.167], [3.053, 9.749, 11.905], [4.617, 9.996, 6.01], [5.6, 1.878, 5.495], [1.66, 4.864, 8.276], [2.139, 3.711, 7.243], [4.109, 3.171, 11.574], [0.624, 5.907, 11.528], [6.01, 6.527, 15.237], [2.466, 8.696, 9.155], [7.954, 4.515, 5.753], [2.107, 6.031, 10.911], [3.749, 8.804, 8.19], [10.024, 2.492, 7.175], [2.183, 3.877, 5.622], [8.023, 0.862, 13.884], [4.959, 3.397, 7.568], [1.88, 9.369, 12.932], [10.388, 1.791, 10.403], [3.728, 3.622, 5.192], [8.817, 10.15, 5.889], [9.662, 0.844, 5.158], [1.021, 2.878, 5.027], [1.15, 9.013, 8.188], [6.272, 4.78, 11.496], [6.582, 6.454, 9.02], [2.187, 6.271, 7.68], [10.49, 0.465, 9.51], [5.758, 3.291, 11.356], [5.723, 0.973, 7.968], [9.322, 8.704, 9.824], [3.431, 0.861, 12.026], [6.803, 7.678, 8.04], [1.872, 5.429, 5.214], [10.202, 9.527, 8.672], [5.679, 7.827, 6.871], [3.639, 1.848, 9.398], [5.149, 3.364, 5.941], [10.038, 2.383, 5.547], [9.385, 9.998, 7.39], [8.171, 4.303, 7.368], [5.798, 0.552, 6.386], [7.129, 6.304, 16.409], [9.48, 3.697, 8.117], [8.848, 3.365, 5.007], [9.494, 1.556, 11.749], [4.233, 8.568, 6.676], [7.689, 8.915, 10.442], [9.54, 3.02, 9.616], [7.244, 10.468, 6.006], [8.555, 5.945, 5.236], [9.135, 7.288, 5.956], [6.646, 2.241, 12.287], [5.069, 2.246, 8.702], [8.223, 7.359, 7.315], [0.26, 7.228, 6.134], [1.817, 6.752, 6.169], [8.934, 8.699, 5.154], [8.246, 2.056, 12.801], [0.931, 1.418, 23.557], [2.519, 5.157, 19.668], [3.525, 3.168, 22.472], [0.05, 8.097, 19.976], [8.774, 6.668, 22.449], [3.603, 3.494, 20.368], [2.409, 4.917, 22.176], [4.57, 4.79, 18.265], [7.654, 4.919, 22.164], [9.648, 4.859, 19.678], [4.896, 3.172, 23.945], [7.338, 10.163, 23.982], [6.19, 1.417, 23.568], [4.456, 8.899, 17.868], [3.526, 6.67, 22.469], [7.858, 7.047, 18.147], [8.772, 10.168, 22.448], [2.082, 3.166, 23.993], [2.811, 4.223, 16.255], [7.527, 1.066, 17.579], [9.592, 8.377, 18.245], [6.191, 4.918, 23.566], [10.14, 3.168, 23.924], [0.935, 4.916, 23.559], [8.907, 6.747, 20.302], [8.872, 10.446, 20.316], [0.063, 3.665, 15.887], [4.935, 1.424, 21.987], [4.936, 8.418, 21.985], [7.339, 6.668, 23.98], [2.081, 6.669, 23.986], [6.049, 10.44, 19.572], [7.655, 8.418, 22.161], [10.182, 1.422, 21.967], [7.586, 4.901, 19.01], [6.089, 2.774, 19.869], [10.183, 8.422, 21.969], [9.588, 5.773, 17.8], [6.256, 7.051, 19.421], [6.192, 8.416, 23.564], [5.799, 4.809, 19.851], [7.339, 3.169, 23.982], [0.934, 8.419, 23.556], [0.981, 6.375, 20.112], [3.524, 10.171, 22.468], [4.895, 10.171, 23.94], [5.938, 7.886, 14.33], [2.08, 10.169, 23.99], [4.194, 1.485, 19.719], [3.765, 6.674, 20.329], [7.54, 1.327, 19.595], [1.029, 6.392, 15.238], [10.141, 6.669, 23.923], [4.895, 6.67, 23.945], [2.181, 1.627, 19.299], [9.112, 10.064, 17.208], [7.324, 8.922, 17.255], [4.849, 8.534, 19.761], [9.021, 2.946, 20.26], [0.773, 5.24, 16.762], [8.772, 3.169, 22.449], [0.415, 1.062, 19.952], [2.407, 1.421, 22.174], [10.183, 4.917, 21.971], [5.211, 10.49, 15.282], [2.41, 8.422, 22.176], [4.933, 4.923, 21.986], [3.681, 10.12, 20.418], [10.139, 10.174, 23.922], [7.654, 1.418, 22.171], [1.056, 9.748, 19.982], [5.698, 10.33, 17.159], [1.435, 2.25, 10.898], [9.83, 9.462, 13.112], [4.52, 6.376, 16.041], [10.169, 1.03, 18.132], [8.81, 3.449, 13.361], [1.89, 1.816, 16.802], [7.363, 7.644, 11.442], [6.099, 10.12, 13.319], [7.526, 10.122, 11.477], [7.922, 3.644, 15.752], [10.175, 9.91, 15.65], [4.467, 1.338, 17.785], [5.431, 6.605, 12.294], [2.292, 7.357, 9.999], [2.778, 8.279, 15.128], [8.507, 5.658, 10.436], [0.951, 4.332, 13.447]]}, "structure_after_r2SCAN": {"cell_angstrom": [10.5, 10.5, 29.0], "elements": "O O O O O Si Si O O O O O O O Si O O Si O O O Si Si Si Si O O Si O O O Si O Si O O O O O O O Si O O O Si O Si O O Si Si O O Si O Si O O Si Si O O O Si O Si O O Si O Si Hf Hf Hf Hf Hf O O O O Hf O O Hf O Hf Hf Hf O O O O Hf O Hf O O O O O O O O O O O O O O O Hf Hf O Hf O Hf O O O Hf O Hf O O O O Hf O Hf O Hf Hf Hf O O O O O O O O O Hf O Ba O O O Ba O Y O Ba O O Y O Ba Ba Ba", "tags": "11101111001111100001111010001011000001101101100001000001001011000110000121212121212221212211122211122221221121121221221211112211111121221221221111111111111111111", "positions_angstrom": [[0.758, 5.416, 18.305], [3.246, 5.97, 11.942], [2.241, 4.801, 9.764], [6.349, 4.383, 5.489], [6.947, 9.058, 8.932], [3.557, 6.477, 16.256], [3.136, 2.09, 10.887], [4.451, 9.007, 11.902], [3.03, 7.819, 5.841], [0.044, 4.913, 8.219], [2.52, 9.95, 10.198], [2.359, 7.346, 17.04], [6.092, 2.734, 9.85], [6.054, 6.241, 13.793], [3.051, 9.803, 11.731], [4.617, 9.996, 6.01], [5.6, 1.878, 5.495], [1.66, 4.864, 8.276], [2.139, 3.711, 7.243], [4.148, 3.212, 11.558], [0.595, 6.086, 11.334], [5.98, 7.527, 14.751], [2.463, 8.775, 9.116], [7.954, 4.515, 5.753], [2.124, 6.115, 10.816], [3.749, 8.804, 8.19], [10.024, 2.492, 7.175], [2.183, 3.877, 5.622], [8.174, 1.231, 14.082], [4.959, 3.397, 7.568], [1.883, 9.497, 12.747], [10.402, 1.806, 10.421], [3.728, 3.622, 5.192], [8.817, 10.15, 5.889], [9.662, 0.844, 5.158], [1.021, 2.878, 5.027], [1.15, 9.013, 8.188], [6.268, 4.855, 11.434], [6.474, 6.525, 9.086], [2.187, 6.271, 7.68], [10.452, 0.474, 9.532], [5.79, 3.363, 11.326], [5.723, 0.973, 7.968], [9.349, 8.697, 9.795], [3.572, 0.882, 11.911], [6.803, 7.678, 8.04], [1.872, 5.429, 5.214], [10.202, 9.527, 8.672], [5.679, 7.827, 6.871], [3.636, 1.921, 9.356], [5.149, 3.364, 5.941], [10.038, 2.383, 5.547], [9.385, 9.998, 7.39], [8.171, 4.303, 7.368], [5.798, 0.552, 6.386], [6.974, 7.287, 16.003], [9.48, 3.697, 8.117], [8.848, 3.365, 5.007], [9.562, 1.661, 11.816], [4.233, 8.568, 6.676], [7.742, 9.025, 10.365], [9.555, 3.032, 9.622], [7.244, 10.468, 6.006], [8.555, 5.945, 5.236], [9.135, 7.288, 5.956], [6.734, 2.359, 12.291], [5.086, 2.255, 8.694], [8.223, 7.359, 7.315], [0.26, 7.228, 6.134], [1.817, 6.752, 6.169], [8.934, 8.699, 5.154], [8.369, 2.29, 12.84], [0.8, 2.752, 22.85], [2.368, 6.484, 18.978], [3.394, 4.502, 21.765], [-0.118, 9.493, 19.232], [8.643, 8.002, 21.742], [3.468, 4.807, 19.674], [2.278, 6.25, 21.47], [4.4, 6.016, 17.574], [7.523, 6.253, 21.457], [9.496, 6.169, 19.043], [4.765, 4.506, 23.239], [7.207, 11.496, 23.275], [6.059, 2.75, 22.861], [4.272, 10.104, 17.233], [3.395, 8.004, 21.762], [7.74, 8.338, 17.537], [8.641, 11.502, 21.741], [1.952, 4.499, 23.286], [2.636, 5.373, 15.541], [7.301, 2.313, 16.806], [9.457, 9.715, 17.476], [6.06, 6.252, 22.859], [10.01, 4.501, 23.217], [0.804, 6.249, 22.852], [8.765, 8.108, 19.599], [8.735, 11.745, 19.64], [-0.088, 4.712, 15.429], [4.805, 2.758, 21.28], [4.805, 9.752, 21.278], [7.208, 8.002, 23.273], [1.95, 8.002, 23.279], [5.964, 11.634, 18.863], [7.524, 9.751, 21.454], [10.052, 2.755, 21.26], [7.459, 6.164, 18.454], [5.946, 4.02, 19.104], [10.052, 9.756, 21.262], [9.441, 7.016, 17.182], [6.108, 8.315, 18.781], [6.061, 9.749, 22.857], [5.644, 6.069, 19.164], [7.208, 4.503, 23.275], [0.804, 9.753, 22.85], [0.863, 7.785, 19.349], [3.393, 11.505, 21.762], [4.764, 11.505, 23.234], [6.326, 8.842, 13.948], [1.949, 11.502, 23.283], [4.017, 2.796, 18.994], [3.616, 7.993, 19.631], [7.386, 2.55, 18.812], [0.489, 7.608, 14.703], [10.011, 8.003, 23.216], [4.764, 8.003, 23.238], [2.003, 2.944, 18.57], [8.994, 11.334, 16.223], [7.196, 10.118, 16.542], [4.744, 9.816, 19.113], [8.92, 4.208, 19.542], [0.568, 6.377, 16.153], [8.641, 4.503, 21.742], [0.183, 2.447, 19.203], [2.276, 2.754, 21.467], [10.052, 6.25, 21.264], [4.906, 11.351, 14.665], [2.279, 9.756, 21.469], [4.802, 6.256, 21.279], [3.559, 11.445, 19.707], [10.008, 11.508, 23.216], [7.523, 2.751, 21.464], [0.879, 11.143, 19.289], [5.56, 11.471, 16.46], [1.469, 2.27, 10.892], [9.836, 9.363, 13.057], [4.397, 7.517, 15.341], [9.874, 2.277, 17.396], [8.839, 3.793, 13.136], [1.769, 2.786, 16.12], [7.461, 7.761, 11.344], [5.909, 10.643, 12.83], [7.572, 10.309, 11.293], [7.784, 4.705, 15.334], [10.631, 11.113, 15.229], [4.316, 2.52, 17.085], [5.358, 6.832, 11.759], [2.434, 7.448, 9.98], [2.463, 9.543, 15.258], [8.56, 5.718, 10.425], [1.053, 4.597, 13.197]]}, "run_times": ["melt and quench of 2 cells with the learned potential PET-MAD, 64 runs (161 atoms): 1,936 to 6,638 s each on 4 vCPUs (AMD EPYC, Intel Xeon).", "r²SCAN relaxation, 128 runs (161 atoms): 107 to 960 s each on 16 vCPUs (AMD EPYC, Intel Xeon).", "HSE06 single point, 4 runs (161 atoms): 423 to 945 s each on 16 vCPUs (AMD EPYC, Intel Xeon)."]}